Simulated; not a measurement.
{"formula": "CaAuSi", "space_group": "Pnma", "property": "electric field gradients and quadrupole couplings", "method": {"name": "r²SCAN", "program": "dft", "known_error": "These runs use's own PAW data, which differ from the ground state's."}, "notes": ["The gradients are for atoms at rest. Vzz is the tensor's principal value of largest size. A coupling is the size of eQVzz/h, for the isotope's tabulated quadrupole moment Q (Stone, IAEA, INDC(NDS)-0833, 2021).", "Spin–orbit coupling is left out, which can move the gradients at and beside Au. In our tests it moved some heavy elements' by next to nothing, and Bi's in Bi₂Se₃ by over half."], "caution": "Some of these results are doubtful; see the notes after them.", "values": {"sites": {"Ca": {"Vzz_1e21_V_per_m2": 0.35, "asymmetry": 0.56, "isotope": "43Ca", "quadrupole_coupling_size_MHz": 0.345, "highest_NQR_line_MHz": 0.072}, "Au": {"Vzz_1e21_V_per_m2": 18.1, "asymmetry": 0.22, "Vzz_axis": "along a (towards a neighbouring Si)", "isotope": "197Au", "quadrupole_coupling_size_MHz": 240, "highest_NQR_line_MHz": 121}, "Si": {"Vzz_1e21_V_per_m2": 2.96, "asymmetry": 0.02}}}, "structure": {"cell": {"a": 7.236, "b": 4.387, "c": 7.586}, "sites": [["Ca", "4c", -0.0001, 0.25, 0.2014], ["Au", "4c", 0.1954, 0.25, 0.5833], ["Si", "4c", 0.3087, 0.25, 0.9103]], "relaxed_in": "r²SCAN", "starting_structure": "a calculated one from the Open Quantum Materials Database"}, "ground_state": {"method": "r²SCAN", "program": "dft", "energy_above_hull_meV_per_atom": 42, "magnetic_order": "none"}, "notes_on_the_results": {"notes": ["By Löwdin's projections in the DFT code, Au's d orbitals hold 9.55 electrons, and dxy + dx²−y² − (dxz + dyz)/2 − dz² is −0.03, with z along the axis of Vzz. These counts move charge from anions to cations, so they compare only between sites with like neighbours, and to about 0.03 electron. A positive imbalance makes Vzz more positive, but uneven p orbitals, which aren't counted, often outweigh it.", "The gradient at Au is less sure than the known error says. Those of linear gold(I) were 11 to 38% too small, and those of square-planar gold(III) up to 1.9 mm/s off, most of all where the measured one is near zero.", "At Ca and Si, a coarser mesh of k-points may change the gradient by up to a quarter, or by 0.04 × 10²¹ V/m² where it is small.", "The remaining notes are on the crystal's structure and ground state.", "The crystal lies 42 meV per atom above another structure of this formula, one from OQMD in space group Imm2."]}, "run_times": {"this_property": ["r²SCAN single point with electric field gradients (12 atoms, 792 k-points): 80 s on 4 vCPUs (Intel Xeon).", "r²SCAN single point with electric field gradients on a coarser k-mesh as a check (12 atoms, 400 k-points): 75 s on 4 vCPUs (Intel Xeon).", "r²SCAN single point (12 atoms, 400 k-points): 19 s on 16 vCPUs (Intel Xeon).", "Together these used 15 vCPU-minutes."]}}